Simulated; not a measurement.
{"formula": "AgInO2", "space_group": "R-3m", "property": "formation and cohesive energy", "units": {"formation energy": "eV per atom", "cohesive energy": "eV per atom"}, "notes": ["The measured volume is a single paper's, mostly at room temperature, and other papers' can differ from it by 1 or 2%.", "These energies are for 0 K, without zero-point motion, and without spin–orbit coupling unless their method names it.", "The starting structure is a measured one from the Crystallography Open Database, with 4 atoms in the primitive cell.", "A method without structure_from relaxed the crystal itself. Its time sums all of its runs on this crystal, with any search of magnetic orders. A method with structure_from starts from that ground state, whose runs its time leaves out, and so does one with relaxed_again_from, which then relaxes the crystal by its own method. Runs on elements and free atoms, which many crystals share, are mostly left out too. Machines differ, so like runs' times can differ severalfold. K-points are counted before symmetry."], "calculated": {"the local density approximation": [{"method": "LDA", "program": "our DFT code", "notes": ["Its PAW files were made for PBE, and in tests two programs' LDA formation energies typically differed by 0.01 eV per atom, and by 0.02 in oxides."], "values": {"formation energy": -1.25}, "volume_above_measured_percent": -3.4, "vCPU_hours": 0.037, "longest_run": "Our DFT code, LDA relaxation (4 atoms, 432 k-points, 6 steps): 5 s on 4 vCPUs (AMD EPYC)"}], "GGAs": [{"method": "BLYP", "program": "our DFT code", "values": {"formation energy": -1.091}, "volume_above_measured_percent": 9.2, "vCPU_hours": 0.037, "longest_run": "Our DFT code, BLYP relaxation (4 atoms, 432 k-points, 6 steps): 5 s on 4 vCPUs (AMD EPYC)"}, {"method": "PBE", "program": "VASP 6.6.1", "values": {"formation energy": -1.036}, "volume_above_measured_percent": 4.8}, {"method": "PBE", "program": "our DFT code", "values": {"formation energy": -1.032}, "volume_above_measured_percent": 4.8, "vCPU_hours": 0.034, "longest_run": "Our DFT code, PBE relaxation (4 atoms, 432 k-points, 5 steps): 4 s on 4 vCPUs (AMD EPYC)"}, {"method": "PBEsol", "program": "our DFT code", "values": {"formation energy": -1.072}, "volume_above_measured_percent": 0.0, "vCPU_hours": 0.032, "longest_run": "Our DFT code, PBEsol relaxation (4 atoms, 432 k-points, 6 steps): 4 s on 4 vCPUs (AMD EPYC)"}, {"method": "PBEsol", "program": "VASP 6.6.1", "values": {"formation energy": -1.081}, "volume_above_measured_percent": -0.1}, {"method": "revPBE", "program": "our DFT code", "values": {"formation energy": -0.93}, "volume_above_measured_percent": 7.5, "vCPU_hours": 0.037, "longest_run": "Our DFT code, revPBE relaxation (4 atoms, 432 k-points, 6 steps): 5 s on 4 vCPUs (AMD EPYC)"}, {"method": "RPBE", "program": "our DFT code", "values": {"formation energy": -0.928}, "volume_above_measured_percent": 8.6, "vCPU_hours": 0.038, "longest_run": "Our DFT code, RPBE relaxation (4 atoms, 432 k-points, 6 steps): 5 s on 4 vCPUs (AMD EPYC)"}], "GGAs with dispersion forces": [{"method": "BEEF-vdW", "program": "VASP 6.6.1", "values": {"formation energy": -1.068}, "volume_above_measured_percent": 6.8}, {"method": "optB86b-vdW", "program": "VASP 6.6.1", "values": {"formation energy": -1.152}, "volume_above_measured_percent": 1.9}, {"method": "optB88-vdW", "program": "VASP 6.6.1", "values": {"formation energy": -1.206}, "volume_above_measured_percent": 3.3}, {"method": "PBE+D3", "program": "our DFT code", "values": {"formation energy": -1.053}, "volume_above_measured_percent": 2.2, "vCPU_hours": 0.034, "longest_run": "Our DFT code, PBE+D3 relaxation (4 atoms, 432 k-points, 6 steps): 5 s on 4 vCPUs (AMD EPYC)"}, {"method": "rev-vdW-DF2", "program": "VASP 6.6.1", "values": {"formation energy": -1.144}, "volume_above_measured_percent": 2.3}, {"method": "revPBE+D3", "program": "our DFT code", "values": {"formation energy": -0.974}, "volume_above_measured_percent": 2.2, "vCPU_hours": 0.034, "longest_run": "Our DFT code, revPBE+D3 relaxation (4 atoms, 432 k-points, 5 steps): 5 s on 4 vCPUs (AMD EPYC)"}, {"method": "rVV10", "program": "VASP 6.6.1", "values": {"formation energy": -1.174}, "volume_above_measured_percent": 5.5}, {"method": "vdW-DF-cx", "program": "VASP 6.6.1", "values": {"formation energy": -1.104}, "volume_above_measured_percent": 0.6}, {"method": "vdW-DF2", "program": "VASP 6.6.1", "values": {"formation energy": -1.235}, "volume_above_measured_percent": 11.3}, {"method": "vdW-DF3-opt2", "program": "VASP 6.6.1", "values": {"formation energy": -1.169}, "volume_above_measured_percent": 1.8}], "meta-GGAs": [{"method": "LAK", "program": "VASP 6.6.1", "values": {"formation energy": -1.392}, "volume_above_measured_percent": 5.1}, {"method": "MS2", "program": "VASP 6.6.1", "values": {"formation energy": -1.064}, "volume_above_measured_percent": 0.6}, {"method": "revTPSS", "program": "VASP 6.6.1", "notes": ["In our tests this functional took one or more elements, which it isn't run on, to energies that seem too low by over 0.1 eV per atom. A compound could do the same."], "values": {"formation energy": -1.019}, "volume_above_measured_percent": 1.4}, {"method": "r²SCAN", "program": "our DFT code", "values": {"formation energy": -1.243, "cohesive energy": 3.98}, "volume_above_measured_percent": 0.8, "vCPU_hours": 0.05, "longest_run": "Our DFT code, r²SCAN single point (8 atoms, 128 k-points, spin-polarised, light settings): 10 s on 4 vCPUs (AMD EPYC)"}, {"method": "r²SCAN", "program": "VASP 6.6.1", "values": {"formation energy": -1.247, "cohesive energy": 3.97}, "volume_above_measured_percent": 0.8}, {"method": "r²SCAN", "program": "ABINIT 10.8.3", "notes": ["With this program's PAW files, the formation energies of some oxides, nitrides and fluorides lay 0.04 to 0.07 eV per atom from another program's in tests."], "values": {"formation energy": -1.235}, "volume_above_measured_percent": 0.8}, {"method": "r²SCAN+D3", "program": "our DFT code", "values": {"formation energy": -1.255}, "volume_above_measured_percent": -0.3, "vCPU_hours": 0.038, "longest_run": "Our DFT code, r²SCAN+D3 relaxation (4 atoms, 432 k-points, 5 steps): 5 s on 4 vCPUs (AMD EPYC)"}, {"method": "r²SCAN+D4", "program": "our DFT code", "values": {"formation energy": -1.273}, "volume_above_measured_percent": -0.1, "vCPU_hours": 0.034, "longest_run": "Our DFT code, r²SCAN+D4 relaxation (4 atoms, 432 k-points, 5 steps): 5 s on 4 vCPUs (AMD EPYC)"}, {"method": "r²SCAN+rVV10", "program": "our DFT code", "values": {"formation energy": -1.274, "cohesive energy": 4.15}, "volume_above_measured_percent": -0.4, "vCPU_hours": 0.039, "longest_run": "Our DFT code, r²SCAN+rVV10 relaxation (4 atoms, 432 k-points, 6 steps): 6 s on 4 vCPUs (AMD EPYC)"}, {"method": "SCAN", "program": "VASP 6.6.1", "values": {"formation energy": -1.232}, "volume_above_measured_percent": 0.1}], "hybrid functionals": [{"method": "B3LYP", "program": "our DFT code", "values": {"formation energy": -1.166}, "volume_above_measured_percent": 4.8, "vCPU_hours": 0.48, "longest_run": "Our DFT code, B3LYP single point (4 atoms, 196 k-points, spin-polarised): 24 s on 16 vCPUs (AMD EPYC)"}, {"method": "HSE06", "program": "our DFT code", "values": {"formation energy": -1.074}, "volume_above_measured_percent": 1.2, "vCPU_hours": 0.56, "longest_run": "Our DFT code, HSE06 single point (4 atoms, 196 k-points, spin-polarised): 28 s on 16 vCPUs (Intel Xeon)"}, {"method": "HSE06", "program": "VASP 6.6.1", "values": {"formation energy": -1.082}, "volume_above_measured_percent": 1.2}, {"method": "HSE06+D3", "program": "our DFT code", "values": {"formation energy": -1.081}, "volume_above_measured_percent": -1.7, "vCPU_hours": 0.58, "longest_run": "Our DFT code, HSE06+D3 single point (4 atoms, 196 k-points, spin-polarised): 54 s on 16 vCPUs (AMD EPYC)"}, {"method": "HSEsol", "program": "our DFT code", "values": {"formation energy": -1.118}, "volume_above_measured_percent": -2.0, "vCPU_hours": 0.8, "longest_run": "Our DFT code, HSEsol relaxation (4 atoms, 196 k-points, 4 steps): 65 s on 16 vCPUs (AMD EPYC)"}, {"method": "PBE0", "program": "our DFT code", "values": {"formation energy": -1.095}, "volume_above_measured_percent": 1.1, "vCPU_hours": 0.63, "longest_run": "Our DFT code, PBE0 single point (4 atoms, 196 k-points, spin-polarised): 60 s on 16 vCPUs (AMD EPYC)"}, {"method": "r²SCAN0", "program": "our DFT code", "values": {"formation energy": -1.245}, "volume_above_measured_percent": -0.9, "vCPU_hours": 0.54, "longest_run": "Our DFT code, r²SCAN0 single point (4 atoms, 196 k-points, spin-polarised): 35 s on 16 vCPUs (AMD EPYC)"}, {"method": "r²SCANh", "program": "our DFT code", "values": {"formation energy": -1.243}, "volume_above_measured_percent": 0.1, "vCPU_hours": 0.47, "longest_run": "Our DFT code, r²SCANh single point (4 atoms, 196 k-points, spin-polarised): 28 s on 16 vCPUs (Intel Xeon)"}]}, "without_a_value": [{"methods": ["AM05 in VASP"], "why": "It ran, and gave no value of this that we count. Its report says: Elemental O couldn't be calculated in AM05, so there is no formation energy."}, {"methods": ["r²SCAN-L in VASP"], "why": "Our set-up doesn't run it."}, {"methods": ["OFR2 in VASP"], "why": "Our set-up doesn't run it."}], "notes_on_the_results": {"notes_on_several_methods": [{"methods": ["PBE+D3", "revPBE+D3", "rVV10", "r²SCAN+D3", "r²SCAN+D4", "HSE06+D3"], "note": "Its formation energy is from fcc Ag (space group Fm-3m), fcc In (space group Fm-3m, not its usual form) and O₂ molecules."}]}}